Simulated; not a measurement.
{"formula": "MgHgSn2As4", "space_group": "I-4", "property": "point defect", "of": {"defect": "Al on Sn's site", "site": ["Sn", "2b", 0, 0, 0.5]}, "method": {"name": "HSE06 supercell at one k-point, with the atoms held where r²SCAN+rVV10 left them after a search in PBEsol, and corrected for its size", "program": "VASP 6.6.1, with our DFT code for the band gap and the permittivities, and pydefect 0.10.1 for the correction"}, "notes": ["Only the nearest neighbours are listed, so longer bonds may be left out.", "A shallow level's depth isn't the hybrid's own, since the model takes its mass and permittivity from the study in r²SCAN.", "The remaining notes are on the crystal's structure and ground state.", "The ground state's two gaps alone don't show whether spin–orbit coupling has inverted the bands."], "caution": "Some of these results are doubtful; see the notes after them.", "values": {"host_band_gap_eV": 0.46, "stable_charges": [0, -1], "transition_levels": [{"charges": "0/-1", "above_valence_band_eV": 0.01, "below_conduction_band_eV": 0.44, "kind": "shallow acceptor"}]}, "structure": {"cell": {"a": 6.095, "c": 11.921}, "sites": [["Mg", "2a", 0, 0, 0], ["Hg", "2c", 0, 0.5, 0.25], ["Sn", "2b", 0, 0, 0.5], ["Sn", "2d", 0, 0.5, 0.75], ["As", "8g", 0.2467, 0.2518, 0.8766]], "relaxed_in": "r²SCAN+rVV10", "starting_structure": "a calculated one from the Open Quantum Materials Database"}, "ground_state": {"method": "r²SCAN+rVV10", "program": "our DFT code", "energy_above_hull_meV_per_atom": 13, "magnetic_order": "none"}, "notes_on_the_results": {"notes": ["Charges from +1 to −1 were calculated, in a supercell of 48 atoms whose images lie 11.3 Å apart. There, at one mean-value k-point, away from Γ, VASP relaxed nine defect structures with PBEsol, and then, with r²SCAN+rVV10, the best at each charge that the defect held. A relaxation stops, often at its first step in the second functional, once it is predicted to gain under 4 meV more in the first or 8 meV in the second, and that gain is counted. One that runs out of steps may have up to 50 meV left. The size correction (after Kumagai and Oba) uses a static permittivity of 15.8 to 17.1 by axis, from our DFT code's perturbation theory with r²SCAN. That functional gives this crystal a direct gap of only 0.19 eV, so the permittivity is a rough one, from a coarse k-mesh that avoids the points of high symmetry. Of two sites it is on the one that is lowest at a charge of −1, by 0.02 eV in PBEsol. Its other charges were started only there, and on another site its levels may differ.", "VASP then ran HSE06 on two of the defect's structures and on the perfect cell, with the atoms held. Those are the states that were stable in r²SCAN or might become so, and the hybrid hasn't tested any other charge. The valence-band top is the perfect cell's highest level, moved by r²SCAN's step from its k-point to the true top, and the gap of 0.5 eV is HSE06's by our DFT code. These values leave out spin–orbit coupling, which narrows the ground state's gap by 0.09 eV.", "As the Fermi level rises through the gap, the defect's charge goes from 0 to −1. (0/−1) is shallow: no deeper state of its hole was found, and a hydrogen-like model with a calculated band mass of 0.29 free-electron masses binds it by roughly 0.014 eV. No positive state was found to be stable in the gap.", "Counting from the valence-band top, the study from r²SCAN+rVV10's energies, in the same gap, has (0/−1) shallow, about 0.014 eV from the valence-band top by a hydrogen-like model.", "At a charge of −1, it has 4 As at 2.46 Å, where Sn had 4 As at 2.61 Å.", "In HSE06 some of the charge is in a band at a charge of 0, so that state is left out.", "These further numbers aren't settled. A state at a charge of 0 isn't counted, since some of the charge is in a band. If it is counted, then by HSE06's own states, at 0 and −1, (0/−1) lies 0.07 eV above the valence-band top. The energy of so spread a hole depends on the cell. At its one k-point, the perfect crystal's highest filled level lies 0.17 eV below the valence-band top, and the hole gains up to 0.10 eV by exchange with itself.", "The remaining notes are on the crystal's structure and ground state.", "In r²SCAN+rVV10, a gap as narrow as this crystal's is often half the real one, or less."], "on_the_method": {"known_error": "Only two deep acceptors' levels were checked, which were 0.06 and 0.13 eV deeper than measured."}}, "run_times": {"this_property": ["Our DFT code, r²SCAN single point, 2 runs (8 atoms): 10 s (4×4×4 k-mesh) and 21 s (200 k-points) on 4 vCPUs (Intel Xeon Platinum 8259CL).", "Our DFT code, r²SCAN single point with band energies, 3 runs (8 atoms, 5×5×5 k-mesh): from 15 s (bands at 3 k-points) to 30 s (bands at 97 k-points) on 4 vCPUs (Intel Xeon), summing to 62 s.", "Our DFT code, HSE06 single point (8 atoms, 75 k-points): 71 s on 16 vCPUs (AMD EPYC).", "Our DFT code, HSE06 single point with band energies (8 atoms, 75 k-points, bands at 3 k-points): 2.0 min on 16 vCPUs (AMD EPYC).", "Our DFT code, r²SCAN single point with band energies (8 atoms, 75 k-points, bands at 4 k-points): 12 s on 4 vCPUs (AMD EPYC).", "Our DFT code, r²SCAN DFPT permittivity and Born charges with their ground state (8 atoms, 4×4×4 k-mesh): 3.4 min on 16 vCPUs (AMD EPYC).", "Our DFT code, r²SCAN DFPT Γ-point phonons with their ground state (8 atoms, 4×4×4 k-mesh): 11 min on 16 vCPUs (AMD EPYC).", "pydefect, finite-size charge corrections, 9 runs: 2 to 4 s each on 4 vCPUs, summing to 23 s.", "Its runs, timed or not, include those on the perfect crystal, and the semilocal search for the defect's structures."]}}